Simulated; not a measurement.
{"material": "amorphous SiO₂/largely crystalline HfO₂ with an oxide layer of 75% Sr and 25% Zr", "family": "dipole layers between amorphous silica and largely crystalline hafnia", "design": {"dopant": "Sr", "codopant": "Zr", "share": 25}, "added_cations_1e14_per_cm2": {"Sr": 5.44, "Zr": 1.81}, "method": "Learned potentials made this structure. NEP89 quenched the two films, and PET-MAD relaxed them, and then, with every mass set to 25 u, melted the middle of the stack at 5000 K, held it at 3200 K for 4.5 ps, cooled it to 1400 K in 9 ps and then to 100 K, and relaxed it. r²SCAN at 500 eV (PAW, Γ point, dipole correction) then relaxed it for up to 12 steps, towards 0.12 eV/Å. Atoms tagged 0 stayed where the potentials put them, and those tagged 2 moved as one body. The undoped stacks' and crystalline oxides' values were calculated beforehand in the DFT code, with the same PAW files. A threshold shift is the vacuum step of a blank, which is the same stack with a layer of HfO₂, less this stack's.", "check_against_measurements": "This method missed its check: for six elements, differences between mean shifts were 0.32 V off, where 0.25 was allowed and predicting no change gives 0.44. That supports a large change's direction, and not its size. The other quantities are unchecked. Measured with Sr alone, in other stacks: the most negative of five caps of unknown dose (Kirsch et al., Applied Physics Letters, 2008), whose shifts were 0.25 to 0.6 V in size (Sivasubramani et al., VLSI Symposium 2007). No measured shift was compared for Zr.", "limits": "There is no silicon channel, gate metal or fixed charge, and the layer was put at the interface by hand. The potentials have no explicit long-range electrostatics. PET-MAD's energies favour large dipoles more than r²SCAN's do, so it probably exaggerates differences between layers. The slab's free faces can set its gap. The melt's height is fixed by an assumed volume for each oxide, which the added thickness mostly repeats.", "note": "This is one small glass. Its step scatters from glass to glass by 0.6 to 1.2 V, depending on the layer, so only the mean of many is a prediction. A state's shares are as the DFT code divides it among the atoms, and another division would give other shares.", "zero_of_the_shifts": "The blank only adds HfO₂ to HfO₂, which should shift nothing, yet its vacuum step lies 0.26 ± 0.05 V from that of the stack with no layer, for an unknown cause. So the zero of these shifts is unsure by about that much, and those from the blank were mostly more negative than the measured ones.", "threshold_shift_of_all_cells_V": {"mean": -1.057, "standard_error": 0.075, "cells": 128, "mean_from_the_stack_with_no_layer": -0.793}, "r2SCAN": {"vacuum_step_hafnia_less_silica_eV": -0.69, "slab_gap_eV": 4.192, "highest_filled_state_shares": {"O": 0.94, "Si": 0.01, "Hf": 0.02, "Sr": 0.02, "Zr": 0.01}, "lowest_empty_state_shares": {"O": 0.38, "Si": 0.05, "Hf": 0.04, "Sr": 0.02, "Zr": 0.5}, "threshold_shift_V": -0.308, "largest_force_left_eV_per_angstrom": 0.077, "dopants": {"Sr": {"effective_coordination_number": 5.19, "oxygen_bond_angstrom": 2.52, "share_of_its_oxygens_on_Si": 0.43, "share_of_its_oxygens_on_Hf": 0.57}, "Zr": {"effective_coordination_number": 5.1, "oxygen_bond_angstrom": 2.049, "share_of_its_oxygens_on_Si": 0.64, "share_of_its_oxygens_on_Hf": 0.36}}, "Si_O_Si_bridges": 43, "oxygens_on_one_Si": 10, "O_O_bonds": 0}, "structure_from_the_learned_potentials": {"cell_angstrom": [10.5, 10.5, 29.0], "elements": "O O Si Si Si Si O Si O O O Si O O O O O O O O Si Si Si Si O O O O O O O Si O O O O O O Si O Si O O O Si Si Si Si O O Si Si Si O O O Si O O O O O O Si Si Si O O O O O O Hf O O O Hf O Hf O O Hf Hf O Hf O O O O Hf O Hf Hf O O O O O O O O O O O O O O O O Hf O O Hf Hf O Hf O O O O Hf Hf Hf O Hf Hf Hf Hf O O O O O O Hf O O O O Hf Hf O O Hf O O O O O Sr O O Sr Zr O O Sr Zr Sr Sr O Sr", "tags": "010000111110011101010010010000100010011011011011111011111011000100110000112111222221222122211122112221212111111212222112121212211211222112112121111111111111111111", "positions_angstrom": [[1.488, 1.186, 6.9], [3.87, 1.162, 10.286], [5.208, 3.607, 6.244], [2.001, 6.512, 8.465], [0.108, 1.765, 7.594], [2.524, 10.424, 6.674], [4.401, 3.226, 11.728], [7.168, 1.444, 13.644], [3.308, 1.447, 13.206], [4.812, 9.566, 12.588], [6.717, 2.17, 12.25], [10.142, 4.735, 7.894], [2.964, 9.984, 8.193], [1.024, 8.118, 11.787], [4.633, 9.304, 9.84], [7.331, 10.316, 13.647], [0.076, 7.246, 5.1], [9.635, 9.327, 13.009], [6.92, 10.474, 6.112], [7.858, 7.191, 10.009], [5.449, 0.636, 6.446], [6.545, 5.991, 6.386], [3.79, 6.493, 10.762], [3.738, 6.014, 6.109], [5.057, 3.62, 7.86], [6.51, 3.906, 10.114], [7.717, 6.801, 5.63], [5.443, 2.107, 5.767], [2.614, 6.814, 5.276], [1.752, 9.341, 5.742], [2.6, 7.124, 9.827], [5.653, 4.68, 8.924], [9.348, 0.839, 7.085], [1.266, 7.563, 7.469], [9.543, 9.159, 10.329], [9.539, 5.99, 7.074], [3.376, 6.123, 7.694], [7.499, 7.663, 13.212], [9.807, 4.538, 10.864], [9.103, 8.836, 6.215], [8.289, 9.0, 13.845], [0.274, 1.679, 9.198], [10.342, 3.314, 7.114], [10.007, 2.973, 11.345], [5.986, 3.506, 11.643], [9.23, 7.217, 6.03], [3.388, 1.939, 11.681], [5.371, 9.048, 11.24], [4.494, 5.326, 9.894], [9.332, 4.506, 9.302], [0.559, 1.84, 10.789], [4.172, 0.146, 9.071], [1.287, 6.545, 12.258], [8.694, 5.12, 11.887], [5.802, 4.667, 16.196], [0.772, 6.29, 13.749], [10.47, 9.348, 11.636], [7.96, 9.428, 8.309], [1.962, 2.519, 11.15], [6.949, 9.372, 10.886], [6.523, 4.466, 5.818], [3.907, 4.44, 5.681], [3.986, 0.092, 5.926], [8.05, 8.795, 9.81], [1.427, 7.761, 5.852], [8.323, 10.082, 6.883], [5.164, 7.331, 11.24], [2.926, 6.216, 12.116], [5.176, 6.732, 5.919], [1.083, 5.178, 8.505], [6.45, 5.825, 8.036], [5.37, 0.556, 8.066], [7.455, 1.994, 19.817], [5.525, 8.117, 19.539], [7.511, 4.353, 22.078], [0.19, 8.67, 18.498], [5.848, 9.727, 18.376], [9.333, 6.158, 19.946], [7.512, 8.134, 23.456], [0.516, 6.887, 21.875], [4.011, 4.358, 22.087], [5.762, 5.469, 22.361], [4.009, 8.136, 23.462], [1.037, 6.017, 17.884], [5.762, 0.225, 22.369], [0.511, 4.358, 22.087], [9.261, 1.588, 23.849], [7.498, 3.215, 17.934], [2.26, 1.592, 23.856], [4.011, 2.888, 23.48], [5.761, 1.59, 23.847], [0.731, 6.952, 19.573], [7.37, 6.987, 19.757], [4.138, 2.984, 17.94], [2.261, 9.285, 23.893], [2.261, 4.037, 23.9], [6.153, 4.833, 12.568], [2.05, 9.815, 16.4], [9.258, 4.033, 23.898], [0.514, 9.612, 22.077], [4.004, 1.639, 21.894], [5.798, 0.471, 20.252], [2.26, 6.842, 23.84], [4.019, 0.211, 18.321], [7.51, 1.635, 21.892], [5.748, 3.024, 19.886], [2.37, 3.006, 19.746], [5.753, 5.694, 20.25], [0.434, 3.606, 18.368], [5.659, 4.362, 18.127], [7.836, 8.621, 18.62], [3.999, 6.888, 21.876], [9.239, 10.083, 18.328], [0.513, 8.135, 23.461], [5.763, 9.281, 23.888], [2.261, 0.231, 22.374], [7.511, 9.608, 22.07], [2.242, 5.728, 20.28], [5.628, 9.034, 16.59], [4.01, 9.612, 22.077], [2.102, 9.895, 18.384], [0.511, 2.888, 23.481], [4.046, 1.792, 19.704], [9.262, 6.838, 23.829], [0.496, 2.144, 19.825], [9.261, 5.468, 22.361], [2.261, 5.475, 22.365], [3.987, 6.797, 19.793], [0.574, 0.822, 18.281], [5.764, 4.035, 23.899], [7.338, 5.755, 18.237], [9.193, 0.456, 20.153], [5.759, 6.841, 23.827], [0.513, 1.64, 21.894], [7.511, 2.886, 23.477], [3.975, 5.625, 18.176], [2.25, 0.499, 20.242], [9.26, 9.278, 23.886], [9.145, 3.066, 19.987], [9.2, 4.567, 17.833], [9.263, 0.225, 22.37], [2.55, 8.159, 19.35], [7.51, 6.881, 21.873], [2.34, 4.233, 17.957], [0.55, 0.374, 11.503], [7.311, 0.714, 18.131], [9.201, 0.437, 16.494], [2.199, 3.593, 16.109], [8.687, 8.535, 15.306], [4.273, 3.578, 14.707], [9.433, 3.177, 16.324], [6.129, 1.696, 14.922], [0.838, 1.509, 15.889], [7.897, 1.915, 16.317], [8.508, 2.136, 14.223], [0.591, 5.484, 11.194], [4.348, 10.182, 14.772], [7.166, 6.424, 11.736], [6.989, 6.976, 16.109], [9.601, 4.482, 14.257], [9.211, 5.784, 16.286], [0.392, 7.574, 15.896]]}, "structure_after_r2SCAN": {"cell_angstrom": [10.5, 10.5, 29.0], "elements": "O O Si Si Si Si O Si O O O Si O O O O O O O O Si Si Si Si O O O O O O O Si O O O O O O Si O Si O O O Si Si Si Si O O Si Si Si O O O Si O O O O O O Si Si Si O O O O O O Hf O O O Hf O Hf O O Hf Hf O Hf O O O O Hf O Hf Hf O O O O O O O O O O O O O O O O Hf O O Hf Hf O Hf O O O O Hf Hf Hf O Hf Hf Hf Hf O O O O O O Hf O O O O Hf Hf O O Hf O O O O O Sr O O Sr Zr O O Sr Zr Sr Sr O Sr", "tags": "010000111110011101010010010000100010011011011011111011111011000100110000112111222221222122211122112221212111111212222112121212211211222112112121111111111111111111", "positions_angstrom": [[1.488, 1.186, 6.9], [3.907, 1.194, 10.256], [5.208, 3.607, 6.244], [2.001, 6.512, 8.465], [0.108, 1.765, 7.594], [2.524, 10.424, 6.674], [4.457, 3.26, 11.706], [7.284, 1.552, 13.363], [3.18, 1.54, 13.098], [4.858, 9.548, 12.568], [6.809, 2.197, 11.955], [10.142, 4.735, 7.894], [2.964, 9.984, 8.193], [1.151, 8.248, 11.612], [4.602, 9.304, 9.841], [7.544, 10.456, 13.291], [0.076, 7.246, 5.1], [9.863, 9.333, 13.058], [6.92, 10.474, 6.112], [8.006, 7.226, 9.974], [5.449, 0.636, 6.446], [6.545, 5.991, 6.386], [3.848, 6.517, 10.719], [3.738, 6.014, 6.109], [5.057, 3.62, 7.86], [6.574, 3.945, 10.039], [7.717, 6.801, 5.63], [5.443, 2.107, 5.767], [2.614, 6.814, 5.276], [1.752, 9.341, 5.742], [2.648, 7.139, 9.794], [5.653, 4.68, 8.924], [9.348, 0.839, 7.085], [1.266, 7.563, 7.469], [9.547, 9.314, 10.37], [9.539, 5.99, 7.074], [3.376, 6.123, 7.694], [7.63, 7.788, 13.086], [9.873, 4.618, 10.846], [9.103, 8.836, 6.215], [8.384, 9.144, 13.733], [0.248, 1.69, 9.191], [10.342, 3.314, 7.114], [10.099, 3.067, 11.344], [6.038, 3.56, 11.551], [9.23, 7.217, 6.03], [3.394, 2.021, 11.59], [5.396, 9.047, 11.208], [4.489, 5.297, 9.886], [9.342, 4.539, 9.306], [0.608, 1.93, 10.747], [4.172, 0.146, 9.071], [1.371, 6.686, 12.132], [8.788, 5.196, 11.887], [5.755, 4.856, 15.766], [0.849, 6.508, 13.612], [10.568, 9.453, 11.607], [7.96, 9.428, 8.309], [2.025, 2.645, 10.97], [6.947, 9.379, 10.813], [6.523, 4.466, 5.818], [3.907, 4.44, 5.681], [3.986, 0.092, 5.926], [8.105, 8.837, 9.807], [1.427, 7.761, 5.852], [8.323, 10.082, 6.883], [5.238, 7.332, 11.16], [2.995, 6.286, 12.079], [5.176, 6.732, 5.919], [1.083, 5.178, 8.505], [6.45, 5.825, 8.036], [5.37, 0.556, 8.066], [7.339, 2.224, 19.348], [5.458, 8.37, 19.134], [7.438, 4.623, 21.588], [0.144, 8.94, 18.075], [5.812, 9.933, 17.954], [9.26, 6.389, 19.417], [7.439, 8.404, 22.967], [0.443, 7.157, 21.386], [3.938, 4.629, 21.598], [5.689, 5.74, 21.872], [3.936, 8.407, 22.973], [1.186, 6.41, 17.375], [5.689, 0.496, 21.88], [0.438, 4.628, 21.598], [9.188, 1.858, 23.36], [7.343, 3.454, 17.532], [2.187, 1.863, 23.367], [3.938, 3.159, 22.991], [5.688, 1.86, 23.358], [0.693, 7.188, 19.083], [7.285, 7.243, 19.296], [4.045, 3.226, 17.379], [2.188, 9.555, 23.404], [2.188, 4.308, 23.411], [6.212, 4.889, 12.458], [1.972, 10.013, 15.979], [9.185, 4.303, 23.409], [0.441, 9.882, 21.588], [3.931, 1.91, 21.404], [5.726, 0.718, 19.768], [2.187, 7.113, 23.351], [3.967, 0.44, 17.807], [7.437, 1.905, 21.402], [5.617, 3.265, 19.422], [2.319, 3.245, 19.231], [5.658, 5.932, 19.771], [0.37, 4.144, 18.167], [5.55, 4.611, 17.705], [7.78, 8.912, 18.284], [3.926, 7.158, 21.387], [9.184, 10.323, 17.872], [0.44, 8.405, 22.972], [5.69, 9.551, 23.399], [2.188, 0.501, 21.885], [7.438, 9.878, 21.581], [2.189, 5.97, 19.796], [5.573, 9.118, 16.234], [3.937, 9.882, 21.588], [2.027, 10.153, 17.972], [0.438, 3.158, 22.992], [3.958, 2.034, 19.193], [9.19, 7.108, 23.34], [0.406, 2.452, 19.353], [9.188, 5.739, 21.872], [2.188, 5.745, 21.876], [3.911, 7.06, 19.316], [0.527, 1.132, 17.813], [5.691, 4.305, 23.41], [7.205, 6.015, 17.78], [9.132, 0.74, 19.678], [5.686, 7.111, 23.338], [0.44, 1.91, 21.405], [7.438, 3.156, 22.988], [3.906, 5.892, 17.689], [2.206, 0.758, 19.762], [9.187, 9.548, 23.397], [9.017, 3.327, 19.484], [9.034, 4.792, 17.55], [9.19, 0.495, 21.881], [2.484, 8.443, 18.954], [7.437, 7.152, 21.384], [2.236, 4.542, 17.495], [0.633, 0.488, 11.503], [7.254, 0.941, 17.667], [9.162, 0.652, 16.057], [1.932, 3.858, 15.66], [8.601, 8.756, 15.243], [4.193, 3.667, 14.513], [9.456, 3.327, 16.157], [6.196, 1.788, 14.586], [0.76, 1.6, 15.342], [7.872, 2.158, 15.969], [8.582, 2.335, 13.925], [0.656, 5.591, 11.113], [4.201, 10.321, 14.659], [7.268, 6.475, 11.682], [6.894, 7.073, 15.616], [9.982, 4.596, 14.199], [9.198, 5.965, 15.982], [0.368, 7.872, 15.569]]}, "run_times": ["melt and quench of 2 cells with the learned potential PET-MAD, 64 runs (162 atoms): 3,407 to 6,170 s each on 4 vCPUs (AMD EPYC).", "r²SCAN relaxation, 128 runs (162 atoms): 111 to 1,262 s each on 16 vCPUs (AMD EPYC, Intel Xeon).", "HSE06 single point, 4 runs (162 atoms): 439 to 702 s each on 16 vCPUs (AMD EPYC)."]}